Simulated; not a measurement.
{"formula": "BaTb2S4", "space_group": "Pnma", "property": "point defect", "of": {"defect": "Zr on Tb's site", "site": ["Tb", "4c", 0.0781, 0.25, 0.8979]}, "method": {"name": "DD-RSH-CAM supercell at one k-point, with the atoms held where r²SCAN+rVV10 left them after a search in PBEsol, and corrected for its size", "program": "VASP 6.6.1, with our DFT code for the band gap and the permittivities, and pydefect 0.10.1 for the correction", "known_error": "Seventeen donors' levels were 0.19 eV from measured ones on average, but the six deeper than 0.1 eV were 0.4 off and the worst 1.7."}, "notes": ["Charges from +1 to −1 were calculated, in a supercell of 84 atoms whose images lie 12.1 Å apart. There, at one mean-value k-point, away from Γ, VASP relaxed twelve defect structures with PBEsol, and then, with r²SCAN+rVV10, the best at each charge that the defect held. A relaxation stops, often at its first step in the second functional, once it is predicted to gain under 4 meV more in the first or 8 meV in the second, and that gain is counted. One that runs out of steps may have up to 50 meV left. The size correction (after Kumagai and Oba) uses a static permittivity of 13.7 to 15.5 by axis. Of two sites it is on the one that is lowest at a charge of +1, by 0.18 eV in PBEsol. Its other charges were started only there, and on another site its levels may differ.", "Only the nearest neighbours are listed, so longer bonds may be left out.", "The remaining notes are on the crystal's structure and ground state.", "Tb is calculated as trivalent, with its 4f electrons held in the core, so their moment and levels are left out. Its PAW file is pslibrary's, regenerated with an added f projector that was set by agreement with VASP.", "The gap in r²SCAN+rVV10 is usually too narrow, but the 4f levels that are left out, above all Pr's and Tb's, can really lie inside a wide gap, and make the real one narrower still."], "caution": "Some of these results are doubtful; see the notes after them.", "values": {"host_band_gap_eV": 3.04, "stable_charges": [1, 0], "further_charges_may_be_stable": true, "transition_levels": [{"charges": "+1/0", "above_valence_band_eV": 2.74, "below_conduction_band_eV": 0.3}]}, "structure": {"cell": {"a": 12.22, "b": 4.044, "c": 14.525}, "sites": [["Ba", "4c", 0.2432, 0.25, 0.1614], ["Tb", "4c", 0.0697, 0.25, 0.392], ["Tb", "4c", 0.0781, 0.25, 0.8979], ["S", "4c", 0.0808, 0.25, 0.5781], ["S", "4c", 0.2916, 0.25, 0.8345], ["S", "4c", 0.3737, 0.25, 0.5229], ["S", "4c", 0.4791, 0.25, 0.2827]], "relaxed_in": "r²SCAN+rVV10", "starting_structure": "a calculated one from the Materials Project"}, "ground_state": {"method": "r²SCAN+rVV10", "program": "our DFT code", "energy_above_hull_meV_per_atom": 0, "magnetic_order_without_4f_moments": "none"}, "notes_on_the_results": {"notes": ["VASP then ran DD-RSH-CAM on four of the defect's structures and on the perfect cell, with the atoms held. Those are the states that were stable in r²SCAN or might become so, with any other spin that lay lowest in PBEsol but that neither of the two could hold, and the hybrid hasn't tested any other charge. The valence-band top is the perfect cell's highest level, moved by r²SCAN's step from its k-point to the true top, and the gap of 3.0 eV is DD-RSH-CAM's by our DFT code. The 4f electrons of Tb are held in the core, so any band edge, level or trapping that they would bring is left out. DD-RSH-CAM's share of exact exchange falls from 100% at short range to 18% at long range, which is the inverse of the crystal's electronic permittivity, and is half way between at 0.4 Å.", "As the Fermi level rises through the gap, the defect's charge goes from +1 to 0. (+1/0) lies 2.74 eV above the valence-band top and 0.30 eV below the conduction-band bottom. No negative state was found to be stable in the gap (but no starting structure put a second electron into the first one's distortion).", "Counting from the valence-band top, the study from r²SCAN+rVV10's energies, in HSE06's gap of 2.6 eV, has (+1/0) at 2.28 eV. That puts (+1/0) 0.30 eV below HSE06's conduction-band bottom. That study's energy at a charge of 0 isn't plain r²SCAN's, whose self-interaction tends to spread a carrier. The trapped electron's energy is taken from its orbital, as calculated in the same structure without that carrier.", "At a charge of +1, it has 6 S at 2.56 to 2.65 Å, where Tb had 6 S at 2.72 to 2.78 Å. At a charge of 0, with one unpaired electron and 69% of the atoms' spin on one Zr, it has 6 S at 2.60 to 2.68 Å, where Tb had 6 S at 2.72 to 2.78 Å.", "With self-interaction taken out, the study in r²SCAN traps an electron 0.30 eV from the conduction-band bottom, at a charge of 0. Methods can differ by half an eV or more on such a carrier, even on one structure.", "Where Zr has a partly filled d or f shell, its levels are less sure, since its structures and spins come from semilocal functionals, and a hybrid too can misplace such a shell. At a charge of −1 the extra electrons spread widely from each of the search's usual starting structures that settled in PBEsol, whose conduction band lies too low. So four distorted starting structures were relaxed again at a k-point where that band lies 0.69 eV higher. None gave a settled structure with those electrons localised in the gap. A DX centre isn't ruled out."]}, "run_times": {"this_property": ["Our DFT code, r²SCAN DFPT permittivity and Born charges with their ground state (28 atoms, 24 k-points, 160-point k-mesh for the field's response in a reduced basis): 13 min on 16 vCPUs (AMD EPYC).", "Our DFT code, RPA@r²SCAN dielectric matrix at one q-point with its ground state (28 atoms, 2 k-points, 2,995 empty bands, 100 eV screening cutoff): 4.3 min on 16 vCPUs (Intel Xeon).", "Our DFT code, DD-RSH-CAM single point (28 atoms, 12 k-points): 2.9 min on 32 vCPUs (Intel Xeon).", "Our DFT code, r²SCAN single point (28 atoms, 12 k-points): 29 s on 4 vCPUs (Intel Xeon).", "Our DFT code, r²SCAN single point (28 atoms, 81 k-points): 12 s on 16 vCPUs (Intel Xeon).", "Our DFT code, r²SCAN single point with band energies (28 atoms, 12 k-points, bands at 45 k-points): 22 s on 16 vCPUs (Intel Xeon).", "Our DFT code, r²SCAN single point with band energies, 2 runs (28 atoms, bands at 4 k-points): 35 s (24 k-points) and 40 s (12 k-points) on 4 vCPUs (Intel Xeon).", "Our DFT code, HSE06 single point (28 atoms, 12 k-points): 2.6 min on 32 vCPUs (Intel Xeon).", "Our DFT code, r²SCAN DFPT Γ-point phonons, permittivity and Born charges with their ground state (28 atoms, 24 k-points, 160-point k-mesh for the field's response in a reduced basis): 34 min on 16 vCPUs (Intel Xeon).", "pydefect, finite-size charge corrections, 20 runs: 2 to 4 s each on 4 vCPUs (AMD EPYC), summing to 56 s.", "Its runs, timed or not, include those on the perfect crystal, and the semilocal search for the defect's structures."]}}